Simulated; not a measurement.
{"fragment": "HI", "formula": "HI", "covered_by": "chd*, 3 in the cell, or 1.9 a nm²", "abbreviations": {"chd": "1,3-cyclohexadiene, C6H8"}, "face": "Ru(0001)", "about": "Part of a network of reactions for the thermal atomic layer deposition of Ru on itself. The slab was cut from the crystal at rev-vdW-DF2's lattice (a = 2.711, c = 4.276 Å), and is 6.4 Å thick, with its lowest 50% of atoms held. In rev-vdW-DF2's tests of this slab with Cl, CO and an adatom, a finer k-mesh than the energies' moved an energy of adsorption by up to 0.01 eV (0.5%), a wider cell (where the site was the same) by 0.01 eV (0.6%), and more held layers by 0.07 eV (3.3%), where the percentages are of those energies' mean size.", "method": "Plane-wave PAW DFT in our DFT code. rev-vdW-DF2 made the structures and vibrations, from starts that learned potentials proposed, and r²SCAN+rVV10, optB88-vdW and RPBE are single points on those structures. optB88-vdW is close kin to rev-vdW-DF2, so their agreement shows little. RPBE has no dispersion, so it binds large fragments too weakly, to the slab and to each other. A star marks what is adsorbed. Energies are electronic, with no zero-point energy unless they say so. PET-MAD ran with D3 dispersion. The slab is Ru100, with its lowest 50 atoms held, in a cell of 1.59 nm² by 22.5 Å, with a dipole correction. Its k-mesh is 2×2 shifted for structures and 3×3 shifted for energies, which are extrapolated from a Gaussian smearing of 0.2 eV. Each energy had a search for lower electronic states. rev-vdW-DF2's also tested for a magnet, and the other methods have spin only where it found one. In a bond or a structure the slab's atoms are marked (s) and the layer's (l), and z is from the slab's highest atom under the layer alone. Atoms count as bonded within 1.22 times the sum of their covalent radii plus 0.1 Å, and hollows of different stacking aren't told apart. Wavenumbers are with the slab held still, so by the reduced mass the stretch of a bond to one of its atoms is too low, by up to about half where that atom is much the lighter. The layer is held still too, so the stretch of a heavy atom's bond to one of its light atoms can be several times too low. The layer's copies are spectators, and whatever the equation names is added to them. Every structure has that same count, which stay whole on the slab but are arranged anew, and its energy is taken against the layer alone, as its own search arranged it, which needn't be the lowest way. What is added can squeeze the spectators into the rest of a small cell, which can cost more than on a wide face at this coverage. Only a metal atom that is added, bare or in a complex, may bond to spectators, and not if one of its ligands is their like. Any other bond to one counts as another species, and so as another step. Whether such a layer would form, or last at a process's temperature, isn't tested here.", "the_layer_alone_in_rev-vdW-DF2": {"copies_by_their_bonds": {"C to 1 Ru (×3); C to 2 Ru; H to 1 Ru": 3}}, "known_errors": ["Against 9 binding energies of H, O and small molecules on Ru, Rh and Ir, derived from measurements, the mean absolute error was 0.33 eV (29% of the mean size) in rev-vdW-DF2, 0.49 (43%) in r²SCAN+rVV10, 0.33 (29%) in optB88-vdW and 0.29 (25%) in RPBE. In rev-vdW-DF2, all of them were too strong. RPBE's error is mostly that of NH₃ and two alkanes, which it binds too weakly or not at all. In rev-vdW-DF2, 7 differences between them of over 0.2 eV (0.61 on average) were 25% off, and 100% had the right sign. So rev-vdW-DF2 missed our pass mark (0.2 eV and 25%, with differences under 50% off and 85% right in sign). Trends between faces are barely tested. No measured case had a halogen, a precursor or a large ligand, or was on Mo or a compound.", "That check is of clean faces. Among spectators only two values were checked, water's binding among O on Ru and CO's barrier to burning among O on Rh (with 0.44 of a layer, against the measured 0.5), and the mean absolute error was 0.18 eV (20% of the mean size) in rev-vdW-DF2, 0.33 (37%) in r²SCAN+rVV10, 0.18 (21%) in optB88-vdW and 0.27 (30%) in RPBE. These are too few for a pass.", "A lower arrangement may exist. A fragment that is no step's reactant has seldom had such a start.", "Of 161 random states and tops on covered faces, a search twice as long from another seed found one lower by over 0.1 eV for 29 (18%), by 1.12 eV at most, and only a higher one for 25. It found one for 1 of the 2 that had none.", "In 14 random cases with no spin in the narrower cells, VASP's r²SCAN+rVV10 gave the saddles' heights over their two ends within 0.008 eV of this program's on average (1.0% of their mean size), and 0.04 eV at worst."], "search": "The learned potential PET-MAD relaxed 69 starts, and then 32 changes to the lowest. Some were set aside, as it broke up (28 starts). Another learned potential relaxed the lowest again. DFT relaxed 4 of the proposed structures.", "reaction": "HI(g) → HI*", "its_energy_eV": {"covered": {"rev-vdW-DF2": -0.71, "RPBE": 0.12, "signs": "differ, but only by RPBE's"}, "clean": {"rev-vdW-DF2": -0.78, "r²SCAN+rVV10": -0.9, "optB88-vdW": -0.77, "RPBE": -0.17}}, "rise_from_the_clean_face_eV": {"RPBE": 0.3, "signs": "agree"}, "in_rev-vdW-DF2": {"bonded": "I to 3 Ru", "bonded_on_the_clean_face": "I to 1 Ru", "bonds_to_the_slab_Å": {"I1–Ru(s)": [2.71, 2.75, 3.05]}, "own_bonds_Å": {"I1–H2": 1.78}, "bader_charge_e": -0.04, "bader_charges_e": {"I1": 0.12, "H2": -0.16}, "work_function_eV": {"the_layer_alone": 3.68, "with_it": 3.61}, "wavenumbers_cm-1": "54 60 102 284 390 1311", "to_the_nearest_spectators_Å": ["H2–H(l) 2.18", "H2–H(l) 2.25", "I1–H(l) 4.53"], "structure_Å": "I1 0.00 0.00 2.20; H2 1.32 0.64 3.22; Ru(s) -1.72 -0.94 -0.13; Ru(s) 1.02 -0.93 -0.13; Ru(s) -0.35 1.45 -0.12; H(l) 2.41 2.50 2.95; H(l) 3.40 0.46 2.39; H(l) 1.41 -4.30 2.49"}, "notes": ["Some of the clean face's values are from a cell of another width."], "doubts": ["Some of these results are doubtful; see the notes after them."], "notes_on_the_results": {"doubts": ["In rev-vdW-DF2 2 of 3 starts of HI* on the clean face didn't stay as they were. The lowest of those became H* + I*, 2.30 eV below the given state, which may be short-lived."]}, "run_times": ["a search for a fragment's layers with the learned potential PET-MAD (226 atoms): 4,389 s on 16 vCPUs (AMD EPYC).", "anneals by molecular dynamics, and relaxations with a learned potential, and not DFT (142 atoms): 111 s on one shared H100.", "relaxations with a learned potential, and not DFT, 2 runs (142 to 144 atoms): 1 to 2 s each on one shared H100.", "rev-vdW-DF2 relaxation of a slab in our DFT code, 8 runs (142 to 144 atoms): 220 to 691 s each on 16 vCPUs (AMD EPYC, Intel Xeon).", "rev-vdW-DF2 single point on a slab in our DFT code, with a search for lower electronic states, 4 runs (142 to 144 atoms): 122 to 1,234 s each on 16 vCPUs (AMD EPYC, Intel Xeon).", "a search for a fragment's poses with the learned potential PET-MAD (102 atoms): 327 s on 16 vCPUs (Intel Xeon).", "a search for a fragment's poses among spectators with the learned potential PET-MAD (144 atoms): 521 s on 16 vCPUs (AMD EPYC).", "r²SCAN+rVV10 single point on a slab in our DFT code, with a search for lower electronic states, 2 runs (142 to 144 atoms): 335 to 384 s each on 16 vCPUs (AMD EPYC).", "optB88-vdW single point on a slab in our DFT code, with a search for lower electronic states, 2 runs (142 to 144 atoms): 143 to 173 s each on 16 vCPUs (Intel Xeon).", "RPBE single point on a slab in our DFT code, with a search for lower electronic states, 2 runs (142 to 144 atoms): 134 to 170 s each on 16 vCPUs (Intel Xeon).", "rev-vdW-DF2 force constants of an adsorbate by finite differences in our DFT code (144 atoms): 536 s on 16 vCPUs (AMD EPYC)."]}